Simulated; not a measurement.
{"formula": "Mg2SiS4", "space_group": "Pnma", "property": "point defect", "of": {"defect": "P on Si's site"}, "method": {"name": "DD-RSH-CAM supercell at one k-point, with the atoms held where r²SCAN left them after a search in PBEsol, and corrected for its size", "program": "VASP 6.6.1, with our DFT code for the band gap and the permittivities, and pydefect 0.10.1 for the correction", "known_error": "Seventeen donors' levels were 0.19 eV from measured ones on average, but the six deeper than 0.1 eV were 0.4 off and the worst 1.7."}, "notes": ["Charges from +1 to −3 were calculated, in a supercell of 56 atoms whose images lie 9.5 Å apart. There, at one mean-value k-point, away from Γ, VASP relaxed 18 defect structures with PBEsol, and then, with r²SCAN, the best at each charge that the defect held. A relaxation stops, often at its first step in the second functional, once it is predicted to gain under 4 meV more in the first or 8 meV in the second, and that gain is counted. One that runs out of steps may have up to 50 meV left. The size correction (after Kumagai and Oba) uses a static permittivity of 8.5 to 9.5 by axis.", "Only the nearest neighbours are listed, so longer bonds may be left out.", "The remaining notes are on the crystal's structure and ground state.", "The gap in r²SCAN is typically 20 to 30% too narrow, by our tests."], "values": {"host_band_gap_eV": 4.79, "stable_charges": [1, -1, -3], "transition_levels": [{"charges": "+1/-1", "above_valence_band_eV": 3.08, "below_conduction_band_eV": 1.71}, {"charges": "-1/-3", "above_valence_band_eV": 4.18, "below_conduction_band_eV": 0.61}]}, "structure": {"cell": {"a": 12.722, "b": 7.434, "c": 5.926}, "sites": [["Mg", "4a", 0, 0, 0], ["Mg", "4c", 0.2312, 0.25, 0.4927], ["Si", "4c", 0.4105, 0.25, 0.9059], ["S", "4c", 0.065, 0.25, 0.739], ["S", "4c", 0.4078, 0.25, 0.2611], ["S", "8d", 0.1661, 0.5242, 0.2533]], "relaxed_in": "r²SCAN", "starting_structure": "a calculated one from the Materials Project"}, "ground_state": {"method": "r²SCAN", "program": "our DFT code", "energy_above_hull_meV_per_atom": 0, "magnetic_order": "none"}, "notes_on_the_results": {"notes": ["VASP then ran DD-RSH-CAM on five of the defect's structures and on the perfect cell, with the atoms held. Those are the states that were stable in r²SCAN or might become so, and the hybrid hasn't tested any other charge. The valence-band top is the perfect cell's highest level, moved by r²SCAN's step from its k-point to the true top, and the gap of 4.8 eV is DD-RSH-CAM's by our DFT code. DD-RSH-CAM's share of exact exchange falls from 100% at short range to 22% at long range, which is the inverse of the crystal's electronic permittivity, and is half way between at 0.4 Å.", "As the Fermi level rises through the gap, the defect's charge goes from +1 to −1, then −3. (+1/−1) lies 3.08 eV above the valence-band top and 1.71 eV below the conduction-band bottom. It takes more than one electron at once (negative U), and there the charge 0 lies 0.47 eV higher. (−1/−3) lies 4.18 eV above the valence-band top and 0.61 eV below the conduction-band bottom. It takes more than one electron at once (negative U), and there the charge −2 lies 0.23 eV higher.", "Counting from the valence-band top, the study from r²SCAN's energies, in HSE06's gap of 4.0 eV, has (+1/−1) at 2.60 eV; (−1/−3) at 3.70 eV. That puts (+1/−1) 1.43 eV and (−1/−3) 0.32 eV below HSE06's conduction-band bottom.", "At a charge of +1, it has 4 S at 2.02 to 2.07 Å, where Si had 4 S at 2.11 to 2.14 Å. At a charge of −1, it has 3 S at 2.12 Å, where Si had 4 S at 2.11 to 2.14 Å (of which 1 S is now 3.76 Å away), and lies 1.4 Å off the site. At a charge of −3, it has 3 S at 2.23 to 2.58 Å and 1 Si at 2.30 Å, where Si had 4 S at 2.11 to 2.14 Å (of which 1 S is now 3.19 Å away), and lies 0.9 Å off the site, and one Si atom has moved 1.4 Å towards the defect's site."]}, "run_times": {"this_property": ["Our DFT code, r²SCAN DFPT permittivity and Born charges with their ground state (28 atoms, 16 k-points, further k-points of its own for the field's response): 49 s on 16 vCPUs (AMD EPYC).", "Our DFT code, RPA@r²SCAN dielectric matrix at one q-point with its ground state (28 atoms, 2 k-points, 2,338 empty bands, 100 eV screening cutoff): 3.3 min on 16 vCPUs (AMD EPYC).", "Our DFT code, DD-RSH-CAM single point (28 atoms, 18 k-points): 2.2 min on 32 vCPUs (Intel Xeon).", "Our DFT code, r²SCAN single point (28 atoms, 16 k-points): 14 s on 4 vCPUs (AMD EPYC).", "Our DFT code, HSE06 single point (28 atoms, 18 k-points): 57 s on 32 vCPUs (AMD EPYC).", "Our DFT code, r²SCAN single point with band energies (28 atoms, 40 k-points, bands at 4 k-points): 11 s on 16 vCPUs (AMD EPYC).", "Our DFT code, r²SCAN DFPT Γ-point phonons, permittivity and Born charges with their ground state (28 atoms, 16 k-points, further k-points of its own for the field's response): 87 s on 16 vCPUs (AMD EPYC).", "pydefect, finite-size charge corrections, 23 runs: 2 to 3 s each on 4 vCPUs, summing to 50 s.", "Its runs, timed or not, include those on the perfect crystal, and the semilocal search for the defect's structures."]}}